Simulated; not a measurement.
{"formula": "PbSnVCl6", "space_group": "P-31c", "property": "relaxed structure and formation energy", "method": {"name": "r²SCAN+U+rVV10 (U = 1 eV on V)", "program": "dft", "known_error": "On oxides and halides with a U in our tests, it missed measured formation enthalpies by 0.03 eV per atom and volumes by 2% on average. Its competing phases and elements may have used any of our builds. Put on one zero, their energies agreed within 0.13 meV per atom in nine of ten, but about one magnetic run in fifty ended in another state."}, "notes": ["A learned potential took the relaxation's first steps, and DFT finished it. No distortion of lower symmetry was looked for, except any that an order of spins or orbitals brings, so the crystal may be unstable against one.", "The values with spin–orbit coupling rest on a further run, with no atom moved and the spins started along c. All the others leave it out. In our tests on four compounds of Pb, formation energies lay 0.12 eV per atom below measured enthalpies on average without the coupling, and 0.03 below with it.", "The hull is built from a list of measured and predicted phases of these elements, in the same method. Most of those were relaxed by a learned potential and then loosely by DFT, which in a few left the potential's cell as it was.", "The energies of the metals with a U, and of O₂, F₂ and Cl₂, each have a shift that is fitted to measured formation enthalpies.", "Our list of phases has no other structure of this formula, so none was compared.", "In our tests on five chlorides and bromides, the gap in r²SCAN with a U was up to 1.5 eV too narrow.", "With spin–orbit coupling a gap in r²SCAN+U+rVV10 is usually too narrow, so it needn't be nearer the real one than the gap without.", "r²SCAN+U+rVV10 can choose the wrong magnetic order, or give one to a crystal that really has none."], "caution": "Some of these results are doubtful; see the notes after them.", "structure": {"cell": {"a": 6.903, "c": 11.846}, "sites": [["Pb", "2c", "1/3", "2/3", 0.25], ["Sn", "2b", 0, 0, 0], ["V", "2d", "2/3", "1/3", 0.25], ["Cl", "12i", 0.0412, 0.3696, 0.6262]], "relaxed_in": "r²SCAN+U+rVV10 (U = 1 eV on V)", "before_relaxation": {"source": "a calculated one from the Alexandria database", "space_group": "P-31c", "cell": {"a": 6.94, "c": 12.124}, "sites": [["Pb", "2c", "1/3", "2/3", 0.25], ["Sn", "2b", 0, 0, 0], ["V", "2d", "2/3", "1/3", 0.25], ["Cl", "12i", 0.0444, 0.3719, 0.629]]}}, "values": {"formation_energy_eV_per_atom": -1.313, "energy_above_hull_meV_per_atom": 72, "band_gap_eV": 2.33, "gap_is_direct": false, "least_direct_gap_eV": 2.41, "density_g_per_cm3": 4.01, "volume_Å3_per_atom": 27.16, "magnetic_order": "ferromagnetic", "kind_of_order_is_decided_in_this_method": false, "net_moment_μB_per_formula_unit": 3.0, "formation_energy_with_spin_orbit_eV_per_atom": -1.275, "band_gap_with_spin_orbit_eV": 1.95, "dimensions_of_bonding": 3, "is_polar": false, "nearest_neighbours_Å": {"V–Cl": 2.51, "Sn–Cl": 2.85, "Pb–Cl": 2.87}, "neighbours": {"Pb": "6 Cl at 2.87 Å [PbCl₆ octahedron, angles 78 to 96°]", "Sn": "6 Cl at 2.85 Å [SnCl₆ octahedron, angles 85 to 95°]", "V": "6 Cl at 2.51 Å [VCl₆ octahedron]", "Cl": "1 V at 2.51 Å, 1 Sn at 2.85 Å and 1 Pb at 2.87 Å"}, "shortest_distances_of_other_pairs_Å": {"Pb–V": 3.99}, "lowest_mixture_of_other_formulas": [{"formula": "PbCl2", "space_group": "Pnma", "share_of_atoms": 0.333, "formation_energy_eV_per_atom": -1.389, "structure_is_from": "the Materials Project"}, {"formula": "SnCl2", "space_group": "Pnma", "share_of_atoms": 0.333, "formation_energy_eV_per_atom": -1.144, "structure_is_from": "the Materials Project"}, {"formula": "VCl2", "space_group": "P-3m1", "share_of_atoms": 0.333, "formation_energy_eV_per_atom": -1.623, "structure_is_from": "the Materials Project"}], "energy_above_that_mixture_meV_per_atom": 72}, "notes_on_the_results": {"notes": ["The lowest orders that were compared lie within 1 meV per magnetic atom of each other, so in this method the crystal would order only below about 10 K, if at all, unless other pairs of spins couple more strongly.", "Through its 6 Cl, Pb shares edges with 3 V, and corners with 6 Sn. Through its 6 Cl, Sn shares corners with 6 Pb and 6 V. Through its 6 Cl, V shares edges with 3 Pb, and corners with 6 Sn.", "The formation energy is relative to fcc Pb, grey Sn, V's fitted energy and Cl₂'s fitted energy.", "The magnetic order is undecided, since the lowest states are too close to rank with confidence.", "The gap depends on the order: in r²SCAN+U+rVV10 and on the same k-points, another state, with opposed spins and no net moment, has a gap that is 0.12 eV wider.", "Occupations of the d shells' natural orbitals, out of 1 for each spin, with U = 1 eV on V: V, majority 0.99 × 3, 0.15 × 2 and minority 0.12 × 2, 0.03 × 3.", "The band gap is indirect, from M to Γ. Both edges of the gap belong to the majority spin. The least direct gap within one spin lies at M."]}, "run_times": {"relaxation_and_ground_state": ["The learned potential PET-OMat, first guess at the structure, which DFT may not use (18 atoms): 7 s on 4 vCPUs (AMD EPYC).", "r²SCAN+U+rVV10 single point, 4 runs (18 atoms, 32 k-points): from 20 s (light settings) to 31 s (spin-polarised, light settings) on 4 vCPUs (Intel Xeon), summing to 1.7 min.", "r²SCAN+U+rVV10 single point, 6 runs (spin-polarised): from 11 s (18 atoms, 96 k-points) to 25 s (36 atoms, 16 k-points, light settings) on 16 vCPUs, summing to 98 s.", "r²SCAN+U+rVV10 relaxation (18 atoms, 32 k-points, spin-polarised, 6 steps): 30 s on 16 vCPUs (Intel Xeon).", "r²SCAN+U+rVV10 single point with band energies, 3 runs (18 atoms, spin-polarised): from 8 s (96 k-points, bands at 9 k-points) to 23 s (96 k-points, bands at 24 k-points) on 16 vCPUs, summing to 39 s.", "r²SCAN+U+rVV10+SOC single point with band energies, 2 runs (18 atoms, 18 k-points): 12 s (with a search for the band edges over many further k-points) and 33 s (bands at 9 k-points) on 16 vCPUs.", "Together these used 64 vCPU-minutes."]}}